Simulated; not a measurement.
{"formula": "CsCeTa2O7", "space_group": "P4/mmm", "property": "electric field gradients and quadrupole couplings", "method": {"name": "r²SCAN+U (U = 1 eV on Ce)", "program": "dft", "known_error": "In our tests on 74 crystals, none a known magnet or with a U, 83 quadrupole couplings lay typically 10% from the measured ones, but small ones can be far off, and in four salts with nearly degenerate d orbitals Fe's Mössbauer splittings were mostly 1.6 to 3 times too large."}, "notes": ["The gradients are for atoms at rest. Vzz is the tensor's principal value of largest size. A coupling is the size of eQVzz/h, for the isotope's tabulated quadrupole moment Q (Stone, IAEA, INDC(NDS)-0833, 2021). A site's number counts its element's sites in the structure's order.", "Spin–orbit coupling is left out, which can move the gradients at and beside Ce and Ta. In our tests it moved some heavy elements' by next to nothing, and Bi's in Bi₂Se₃ by over half.", "The gradients are those of the magnetic state, whose order, uneven filling of the orbitals or slight distortion can give a site a gradient or an asymmetry that the structure's symmetry forbids. Where it makes a site's atoms differ, the largest is given. An NQR line leaves out the hyperfine field of that order, which would split it.", "The remaining notes are on the crystal's structure and ground state.", "In our tests on UO₂, CeO₂ and CeF₃, the gap in r²SCAN+U was about 1 to 3 eV too narrow (against the measured gaps in Chen and Kaltsoyannis, J. Phys. Chem. C 126, 11426, 2022; Lukens et al., Chemical Science, 2023; and Itoh et al., Journal of Luminescence, 2009).", "r²SCAN+U can choose the wrong magnetic order, or give one to a crystal that really has none."], "caution": "The crystal's structure or ground state is in some doubt; see the notes after the results.", "values": {"sites": {"Cs": {"Vzz_1e21_V_per_m2": 2.13, "asymmetry": 0.0, "isotope": "133Cs", "quadrupole_coupling_size_MHz": 0.177, "highest_NQR_line_MHz": 0.038}, "Ce": {"Vzz_1e21_V_per_m2": null}, "Ta": {"Vzz_1e21_V_per_m2": -15.9, "asymmetry": 0.0, "isotope": "181Ta", "quadrupole_coupling_size_MHz": 1219, "highest_NQR_line_MHz": 261}, "O1": {"Vzz_1e21_V_per_m2": -0.175, "asymmetry": 0.0, "Vzz_axis": "along c (towards a neighbouring Ta)", "isotope": "17O", "quadrupole_coupling_size_MHz": 0.109, "highest_NQR_line_MHz": 0.033}, "O2": {"Vzz_1e21_V_per_m2": -4.75, "asymmetry": 0.0, "Vzz_axis": "along c (towards a neighbouring Ta)", "isotope": "17O", "quadrupole_coupling_size_MHz": 2.94, "highest_NQR_line_MHz": 0.883}, "O3": {"Vzz_1e21_V_per_m2": -2.7, "asymmetry": 0.59, "Vzz_axis": "along c", "isotope": "17O", "quadrupole_coupling_size_MHz": 1.67, "highest_NQR_line_MHz": 0.474}}}, "structure": {"cell": {"a": 3.892, "c": 11.38}, "sites": [["Cs", "1a", 0, 0, 0], ["Ce", "1b", 0, 0, 0.5], ["Ta", "2h", 0.5, 0.5, 0.3028], ["O", "1d", 0.5, 0.5, 0.5], ["O", "2h", 0.5, 0.5, 0.1461], ["O", "4i", 0, 0.5, 0.34]], "relaxed_in": "r²SCAN+U (U = 1 eV on Ce)", "starting_structure": "a calculated one, made by putting other elements into a structure from the Materials Project or the Crystallography Open Database and relaxing it with the learned potential PET-OMat"}, "ground_state": {"method": "r²SCAN+U", "program": "dft", "energy_above_hull_meV_per_atom": 15, "magnetic_order": "antiferromagnetic"}, "notes_on_the_results": {"notes": ["In 10²¹ V/m², Vzz comes out as +3.21 (asymmetry 0.00) at Ce. That isn't given as a value, since the f shell may be partly filled, and this calculation can't be relied on for which of its orbitals are filled.", "By Löwdin's projections, O1's p orbital along the axis of Vzz holds 1.69 electrons, and the two across it 1.68 each on average; O2's p orbital along the axis of Vzz holds 1.64 electrons, and the two across it 1.58 each on average; O3's p orbital along the axis of Vzz holds 1.71 electrons, and the two across it 1.64 each on average. These counts move charge from anions to cations, so they compare only between sites with like neighbours, and to about 0.03 electron. In our tests an imbalance of under 0.2 electron followed the gradient poorly.", "The remaining notes are on the crystal's structure and ground state.", "The electrons with a U may settle in several states, and this is the lowest that a search found in this cell."]}, "run_times": {"this_property": ["r²SCAN+U single point with electric field gradients (22 atoms, 128 k-points, spin-polarised): 27 s on 16 vCPUs (Intel Xeon).", "r²SCAN+U single point (22 atoms, 128 k-points, spin-polarised): 45 s on 16 vCPUs (Intel Xeon).", "Together these used 19 vCPU-minutes."]}}